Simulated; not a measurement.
{"formula": "SrZn2In", "space_group": "Pmma", "property": "electric field gradients and quadrupole couplings", "method": {"name": "r²SCAN", "program": "dft", "known_error": "In our tests on 74 crystals, 83 quadrupole couplings of various elements lay typically 10% from the measured ones, and within 25% four times in five, though small ones can be far off."}, "notes": ["The gradients are for atoms at rest. Vzz is the tensor's principal value of largest size. A coupling is the size of eQVzz/h, for the isotope's tabulated quadrupole moment Q (Stone, IAEA, INDC(NDS)-0833, 2021). A site's number counts its element's sites in the structure's order.", "Spin–orbit coupling is left out, which can move the gradients at and beside In. In our tests it moved some heavy elements' by next to nothing, and Bi's in Bi₂Se₃ by over half."], "caution": "Some of these results are doubtful; see the notes after them.", "values": {"sites": {"Sr": {"Vzz_1e21_V_per_m2": -0.79, "asymmetry": 0.04, "isotope": "87Sr", "quadrupole_coupling_size_MHz": 5.79, "highest_NQR_line_MHz": 0.965}, "Zn1": {"Vzz_1e21_V_per_m2": -2.13, "asymmetry": 0.39, "isotope": "67Zn", "quadrupole_coupling_size_MHz": 6.28, "highest_NQR_line_MHz": 1.83}, "Zn2": {"Vzz_1e21_V_per_m2": -3.4, "asymmetry": 0.35, "isotope": "67Zn", "quadrupole_coupling_size_MHz": 10.0, "highest_NQR_line_MHz": 2.94}, "In": {"Vzz_1e21_V_per_m2": 2.26, "asymmetry": 0.61, "Vzz_axis": "along c", "isotope": "115In", "quadrupole_coupling_size_MHz": 42.2, "highest_NQR_line_MHz": 6.81}}}, "structure": {"cell": {"a": 5.526, "b": 4.257, "c": 7.87}, "sites": [["Sr", "2e", 0.25, 0, 0.3159], ["Zn", "2b", 0, 0.5, 0], ["Zn", "2e", 0.25, 0, 0.9108], ["In", "2f", 0.25, 0.5, 0.6714]], "relaxed_in": "r²SCAN", "starting_structure": "a calculated one from the Alexandria database"}, "ground_state": {"method": "r²SCAN", "program": "dft", "energy_above_hull_meV_per_atom": 47, "magnetic_order": "none"}, "notes_on_the_results": {"notes": ["At In, a coarser mesh of k-points changes the gradient by 8%.", "By Löwdin's projections, In's p orbital along the axis of Vzz holds 0.88 electrons, and the two across it 0.87 each on average. These counts move charge from anions to cations, so they compare only between sites with like neighbours, and to about 0.03 electron. In our tests an imbalance of under 0.2 electron followed the gradient poorly.", "At Sr, Zn1 and Zn2, a coarser mesh of k-points may change the gradient by up to a quarter, or by 0.04 × 10²¹ V/m² where it is small."]}, "run_times": {"this_property": ["r²SCAN single point with electric field gradients, 2 runs (8 atoms): 11 s (1,056 k-points) and 19 s (2,156 k-points) on 16 vCPUs (AMD EPYC).", "r²SCAN single point (8 atoms, 490 k-points): 31 s on 4 vCPUs (Intel Xeon).", "Together these used 10 vCPU-minutes."]}}